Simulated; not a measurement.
{"formula": "CaRu3O12", "space_group": "R3c", "property": "electric field gradients and quadrupole couplings", "method": {"name": "r²SCAN", "program": "dft", "known_error": "In our tests on 74 crystals, none a known magnet or with a U, 83 quadrupole couplings lay typically 10% from the measured ones, but small ones can be far off, and in four salts with nearly degenerate d orbitals Fe's Mössbauer splittings were mostly 1.6 to 3 times too large."}, "notes": ["The gradients are for atoms at rest. Vzz is the tensor's principal value of largest size. A coupling is the size of eQVzz/h, for the isotope's tabulated quadrupole moment Q (Stone, IAEA, INDC(NDS)-0833, 2021). A site's number counts its element's sites in the structure's order.", "The gradients are those of the magnetic state, whose order, uneven filling of the orbitals or slight distortion can give a site a gradient or an asymmetry that the structure's symmetry forbids. Where it makes a site's atoms differ, the largest is given. An NQR line leaves out the hyperfine field of that order, which would split it.", "The remaining notes are on the crystal's structure and ground state.", "Without a U, r²SCAN can turn an insulating oxide or halide with moments into a metal.", "r²SCAN can give a metal moments that are too large, or that the real one lacks, and can choose the wrong order."], "caution": "Some of these results are doubtful; see the notes after them.", "values": {"sites": {"Ca": {"Vzz_1e21_V_per_m2": 1.29, "asymmetry": 0.0, "isotope": "43Ca", "quadrupole_coupling_size_MHz": 1.27, "highest_NQR_line_MHz": 0.273}, "Ru": {"Vzz_1e21_V_per_m2": 8.14, "asymmetry": 0.6, "isotope": "101Ru", "quadrupole_coupling_size_MHz": 90.5, "highest_NQR_line_MHz": 25.6}, "O1": {"Vzz_1e21_V_per_m2": 7.16, "asymmetry": 0.67, "Vzz_axis": "towards a neighbouring Ru", "isotope": "17O", "quadrupole_coupling_size_MHz": 4.43, "highest_NQR_line_MHz": 1.24}, "O2": {"Vzz_1e21_V_per_m2": 7.36, "asymmetry": 0.68, "Vzz_axis": "towards a neighbouring Ru", "isotope": "17O", "quadrupole_coupling_size_MHz": 4.56, "highest_NQR_line_MHz": 1.27}, "O3": {"Vzz_1e21_V_per_m2": 6.19, "asymmetry": 0.25, "Vzz_axis": "towards a neighbouring Ru", "isotope": "17O", "quadrupole_coupling_size_MHz": 3.83, "highest_NQR_line_MHz": 1.14}, "O4": {"Vzz_1e21_V_per_m2": 6.18, "asymmetry": 0.46, "Vzz_axis": "towards a neighbouring Ru", "isotope": "17O", "quadrupole_coupling_size_MHz": 3.83, "highest_NQR_line_MHz": 1.11}}}, "structure": {"cell": {"a": 9.501, "c": 22.873}, "sites": [["Ca", "6a", 0, 0, 0], ["Ru", "18b", 0.0457, 0.3056, 0.3717], ["O", "18b", 0.0398, 0.2067, 0.4357], ["O", "18b", 0.1322, 0.4279, 0.7101], ["O", "18b", 0.161, 0.4873, 0.9824], ["O", "18b", 0.2073, 0.1084, 0.6907]], "relaxed_in": "r²SCAN", "starting_structure": "a calculated one from the Alexandria database"}, "ground_state": {"method": "r²SCAN", "program": "dft", "energy_above_hull_meV_per_atom": 134, "magnetic_order": "ferromagnetic"}, "notes_on_the_results": {"notes": ["By Löwdin's projections, O1's p orbital along the axis of Vzz holds 1.45 electrons, and the two across it 1.64 each on average; O2's p orbital along the axis of Vzz holds 1.45 electrons, and the two across it 1.65 each on average; O3's p orbital along the axis of Vzz holds 1.40 electrons, and the two across it 1.58 each on average. These counts move charge from anions to cations, so they compare only between sites with like neighbours, and to about 0.03 electron. In our tests such counts followed large changes of a gradient, but not always those of about 10%.", "At Ca and Ru, a coarser mesh of k-points may change the gradient by up to a quarter, or by 0.04 × 10²¹ V/m² where it is small.", "The remaining notes are on the crystal's structure and ground state.", "The ground state's Fermi level lies about 0.3 eV above a gap of about 2.4 eV, with 4 electrons between them for every 32 atoms."]}, "run_times": {"this_property": ["r²SCAN single point with electric field gradients, 2 runs (32 atoms, spin-polarised): 66 s (108 k-points) and 1.9 min (6×6×6 k-mesh) on 16 vCPUs (AMD EPYC).", "r²SCAN single point (32 atoms, 196 k-points, spin-polarised): 1.9 min on 16 vCPUs (AMD EPYC).", "Together these used 79 vCPU-minutes."]}}